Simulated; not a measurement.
{"formula": "DyNiSb", "space_group": "F-43m", "property": "relaxed structure and ground state", "method": {"name": "rVV10", "program": "VASP 6.6.1", "in_general": "The crystal is relaxed with density functional theory in VASP, a plane-wave PAW code, using rVV10, a nonlocal van der Waals functional, with spin. DFT starts from a learned potential's guess (PET-MAD or PET-OMat) where that lies near the starting structure, and from the starting structure too where the guess goes far. A few collinear magnetic orders are tried wherever a moment survives, and the relaxation keeps the starting symmetry unless such an order lowers it. All this is at 0 K, for perfectly ordered crystals, without zero-point energy, spin–orbit coupling or a Hubbard U. VASP gives the energies, forces and stresses, and our own optimiser moves the atoms and the cell, with the stress corrected for the finite cutoff.", "caveats": ["Holding 4f in the core can leave false steps in formation energy against La and Lu, which keep it in the valence. We haven't measured them in rVV10. A frozen 4f shell overstates the lanthanides' contraction. In our r²SCAN tests against measured cells, insulators' volumes were typically 2% too large with Pr or Nd and 1 to 2% too small with Dy to Tm, against 0.5% too large with Y, La or Lu.", "Our PAW files hold the 4f electrons of Dy in the core, as those of a trivalent ion, so its 4f moments and levels are left out unless a method treats that shell by name."]}, "notes": ["Dy is calculated as trivalent, with its 4f electrons held in the core, so their moment and levels are left out.", "Holding 4f in the core can leave false steps in formation energy against La and Lu, which keep it in the valence. We haven't measured them in rVV10. A frozen 4f shell overstates the lanthanides' contraction. In our r²SCAN tests against measured cells, insulators' volumes were typically 2% too large with Pr or Nd and 1 to 2% too small with Dy to Tm, against 0.5% too large with Y, La or Lu."], "values": {"volume_Å3_per_atom": 21.84, "density_g_per_cm3": 8.69, "formation_energy_eV_per_atom": -0.841, "band_gap_eV": 0.3, "least_direct_gap_eV": 1.12, "magnetic_order_without_4f_moments": "none"}, "structure": {"cell": {"a": 6.4}, "sites": [["Dy", "4a", 0, 0, 0], ["Ni", "4c", 0.25, 0.25, 0.25], ["Sb", "4b", 0.5, 0.5, 0.5]], "relaxed_in": "rVV10", "starting_structure": "a measured one from the Crystallography Open Database", "before_relaxation": {"space_group": "F-43m", "cell": {"a": 6.308}, "sites": [["Dy", "4a", 0, 0, 0], ["Ni", "4c", 0.25, 0.25, 0.25], ["Sb", "4b", 0.5, 0.5, 0.5]]}}, "measured": ["Measured at an unlisted temperature: a = 6.308 Å (Proc. Rare Earth Res. Conf., 11th 2, 642, 1974; COD 1524279). The relaxed volume is 4.4% larger."], "notes_on_the_results": {"notes": ["Relaxed DyNiSb: space group F-43m, 3 atoms in the primitive cell, 21.84 Å³ per atom, 8.69 g/cm³", "Neighbours: Dy has 4 Ni at 2.77 Å and 6 Sb at 3.20 Å. Ni has 4 Dy at 2.77 Å and 4 Sb at 2.77 Å. Sb has 4 Ni at 2.77 Å and 6 Dy at 3.20 Å.", "Formation energy: −0.841 eV per atom, from hcp Dy (space group P6_3/mmc), ferromagnetic fcc Ni (space group Fm-3m) and rhombohedral Sb (space group R-3m).", "Magnetism: no moments survive from a start with parallel spins. Dy's 4f moment is left out, since its 4f electrons are held in the core.", "Band gap (rVV10): 0.30 eV, indirect, from Γ to X. The least direct gap is 1.12 eV, at a point near k = (0.13, 0.04, 0.01). Here k is in the reciprocal axes of the conventional cell."]}, "run_times": {"this_calculation": ["VASP, rVV10 single point, 5 runs (3 atoms): from 16 s (5×5×5 k-mesh, light settings) to 35 s (4×4×4 k-mesh, spin-polarised, light settings) on 16 vCPUs, summing to 1.8 min.", "The learned potential PET-OMat, finite-difference Hessian to precondition DFT's relaxation (3 atoms): 11 s on 4 vCPUs (AMD EPYC).", "VASP, rVV10 relaxation (3 atoms, 5×5×5 k-mesh, 3 steps): 44 s on 16 vCPUs (AMD EPYC).", "VASP, rVV10 single point with band energies (3 atoms, 7×7×7 k-mesh, bands at 100 k-points): 50 s on 16 vCPUs (AMD EPYC).", "Together these used 55 vCPU-minutes."]}}